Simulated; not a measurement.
{"formula": "CdHf2TeO8", "space_group": "Cmmm", "property": "refractive index and optical absorption", "method": {"name": "r²SCAN by independent particles, moved to HSE06's gap, without excitons, local fields, phonons or spin–orbit coupling", "program": "dft", "known_error": "In our tests on 54 crystals with direct gaps over 1.2 eV, it missed the refractive index measured below the gap by 3% on average, while Abbe numbers were about a quarter too high, and absorption near the edge was often only half the measured."}, "notes": ["If p, d or f levels of Te form a band edge, spin–orbit coupling mixes them, which can brighten a weak or forbidden transition, though not one that parity forbids.", "The onsets share the error of HSE06's gap. In our tests on 31 oxides and halides of Zn, Cd, Ga, In, Ge, Sn or Sb, HSE06's gap was nearly always narrower than the measured one, by 0.55 eV on average.", "The remaining notes are on the crystal's structure and ground state.", "The gap in r²SCAN is typically 20 to 30% too narrow, by our tests."], "values": {"refractive_index_at_long_wavelengths": 1.97, "electronic_permittivity": 3.9, "refractive_index_at_589_nm": 2.01, "refractive_index_at_589_nm_by_polarisation": {"along a": 1.99, "along b": 1.97, "along c": 2.06}, "birefringence_at_long_wavelengths": 0.091, "birefringence_at_589_nm": 0.092, "abbe_number": 41, "onset_of_direct_absorption_at_1_per_μm_eV": 4.72, "onset_above_band_gap_eV": 0.93, "onset_of_direct_absorption_at_10_per_μm_eV": 5.05, "direct_absorption_at_589_nm_per_μm": 0, "efficiency_of_an_ideal_solar_cell_0.5_μm_thick_by_direct_absorption_percent": 0.0}, "structure": {"cell": {"a": 6.74, "b": 6.799, "c": 6.548}, "sites": [["Cd", "2a", 0, 0, 0], ["Hf", "4l", 0, 0.5, 0.2444], ["Te", "2d", 0, 0, 0.5], ["O", "4i", 0, 0.3177, 0], ["O", "4j", 0, 0.2884, 0.5], ["O", "8o", 0.1962, 0, 0.2887]], "relaxed_in": "r²SCAN", "starting_structure": "a calculated one from the Alexandria database"}, "ground_state": {"method": "r²SCAN", "program": "dft", "energy_above_hull_meV_per_atom": 34, "magnetic_order": "none"}, "notes_on_the_results": {"notes": ["Every transition is moved up by 1.12 eV, which makes the least direct gap 4.13 eV, as in HSE06. The band gap in HSE06 is 3.79 eV, and without phonons nothing is absorbed between the two.", "The transition across r²SCAN's least direct gap, at Γ, is forbidden or nearly so: its Kane energy 2|p|²/m is under 0.01 eV. The first transition at that point whose mean Kane energy is 1 eV or more lies 0.64 eV higher.", "Direct absorption that is under 1 per μm, but can still matter in a thick piece, begins at the least direct gap of 4.13 eV.", "The polarisations' onsets lie close together: their spread, from where one reaches 1 per μm to where all do, is 0.05 eV.", "Up to 11 eV, the mean ε₂, smoothed by 0.1 eV, has peaks of 1.1 at 5.5 eV, 5.8 at 8.0 eV and 4.5 at 8.7 eV."]}, "run_times": {"this_property": ["HSE06 single point with band energies (12 atoms, 64 k-points, bands at 1 k-point): 12 s on 16 vCPUs (AMD EPYC).", "r²SCAN single point with independent-particle optics (12 atoms, 108 k-points, 112 bands, k·p interpolation between the k-points): 1.8 min on 4 vCPUs (Intel Xeon).", "r²SCAN single point with independent-particle optics (12 atoms, 108 k-points, 1 k-point for the optics, 29 empty bands): 31 s on 4 vCPUs (Intel Xeon).", "Together these used 13 vCPU-minutes."]}}